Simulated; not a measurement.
{"material": "amorphous As₂₁Se₇₉", "nominal_atomic_percent": {"As": 21.0, "Se": 79.0}, "how_its_cells_were_made": "A learned potential (a NEP) cooled 6 melts of about 100 atoms (starting temperature 1200 K) at 0.7 K/ps, under 0.3 GPa, and another, PET-MAD, annealed them. VASP, in r²SCAN+rVV10 without spin, then relaxed each glass's atoms and volume at 0 K. The melts were cooled under a load, which was chosen to bring six trial glasses near their measured densities. So fast a quench leaves more disorder than a real glass has, and the composition may really crystallise or unmix.", "cell": "Number 3 of 6. One cell's values scatter about the glass's.", "atoms_in_the_cell": {"As": 22, "Se": 81}, "structure": {"method": "A learned potential's quench, last relaxed in r²SCAN+rVV10 by our DFT code.", "cubic_cell_side_angstrom": 14.655, "positions_angstrom": {"As": [[7.09, 8.57, 7.85], [5.75, 5.8, 4.93], [7.48, 11.06, 14.38], [8.72, 7.87, 1.53], [11.73, 4.81, 9.66], [3.72, 9.95, 13.79], [3.45, 3.27, 9.42], [1.93, 0.43, 12.81], [13.3, 12.81, 10.51], [1.15, 10.47, 11.17], [11.52, 0.04, 3.31], [5.6, 2.83, 13.03], [4.75, 12.12, 2.96], [8.23, 3.28, 5.87], [10.74, 2.16, 7.76], [0.89, 9.11, 5.0], [4.62, 6.21, 14.18], [4.46, 0.27, 0.6], [0.29, 0.27, 4.04], [6.17, 5.54, 8.73], [12.13, 10.22, 12.45], [4.3, 9.71, 6.3]], "Se": [[7.59, 2.69, 3.66], [9.98, 5.19, 14.64], [8.17, 13.31, 2.41], [7.92, 2.04, 12.78], [0.62, 8.19, 13.61], [11.84, 6.53, 14.54], [1.82, 12.54, 5.82], [7.56, 14.48, 6.2], [6.56, 10.78, 8.6], [1.06, 2.72, 12.34], [5.43, 8.28, 13.34], [0.38, 7.16, 1.13], [2.37, 4.06, 5.39], [1.75, 1.18, 7.48], [2.57, 11.62, 2.13], [10.15, 11.64, 6.04], [7.57, 14.58, 11.81], [4.51, 5.71, 7.03], [12.79, 7.46, 6.66], [11.97, 6.69, 4.61], [4.64, 6.46, 10.39], [14.55, 10.78, 0.33], [3.03, 0.91, 9.53], [7.86, 12.16, 5.77], [6.47, 8.95, 5.53], [5.2, 6.46, 1.91], [13.75, 5.28, 0.7], [11.32, 12.42, 11.82], [6.57, 5.13, 13.32], [9.5, 8.45, 7.63], [12.9, 3.11, 8.42], [13.84, 2.34, 4.54], [8.72, 8.67, 12.04], [6.46, 0.01, 8.21], [9.08, 5.6, 2.16], [0.49, 7.25, 6.47], [8.0, 10.92, 12.01], [8.03, 5.7, 5.56], [2.99, 3.87, 11.79], [3.74, 8.49, 9.62], [6.38, 8.44, 2.07], [11.75, 8.64, 3.31], [0.99, 3.5, 3.56], [8.22, 13.35, 0.07], [1.28, 10.55, 6.89], [4.56, 14.52, 3.08], [2.34, 12.11, 10.16], [10.81, 9.96, 14.46], [3.35, 1.99, 5.96], [11.83, 13.58, 8.75], [10.57, 1.44, 1.53], [13.92, 13.38, 5.7], [11.89, 4.07, 11.95], [9.46, 9.11, 3.48], [12.51, 2.31, 0.6], [0.69, 11.98, 13.1], [10.25, 10.6, 8.15], [2.05, 0.43, 0.58], [1.15, 6.18, 12.42], [5.38, 9.97, 10.49], [10.34, 12.59, 2.93], [5.2, 11.83, 14.11], [4.2, 0.39, 12.25], [0.49, 4.92, 9.12], [8.4, 14.53, 9.65], [13.68, 10.52, 9.86], [5.19, 2.58, 0.75], [5.86, 3.34, 9.71], [9.59, 3.73, 9.15], [5.43, 3.43, 4.16], [12.35, 11.42, 0.91], [12.99, 0.98, 13.37], [10.82, 8.79, 11.01], [13.44, 0.15, 7.59], [0.69, 6.89, 10.21], [3.16, 9.45, 1.49], [13.59, 14.0, 2.28], [4.42, 12.06, 5.47], [10.59, 3.2, 5.55], [3.19, 8.44, 4.59], [11.39, 1.77, 11.84]]}}, "density": {"method": "The volume that VASP's r²SCAN+rVV10 gave after the learned potential's quench.", "known_error": "It was about 4% under the measured density in 32 chalcogenide glasses and films.", "g_per_cm3": 4.24}, "thermal_conductivity": {"method": "Calculated by the harmonic theory of Allen and Feldman, in r²SCAN+rVV10 without spin, by our plane-wave PAW DFT code. That relaxed the cell's atoms again at its volume, to 0.003 eV/Å, and found its force constants by perturbation theory, at 300 eV and Γ. They were interpolated to 4×4×4 wavevectors. The long-ranged forces of the Born charges are left out in this cell, where the filled and empty levels at that k-point, which may be a defect's, lie within 0.5 eV, and the levels there are smeared by 0.05 eV. A mode's diffusivity sums its couplings to the others by the heat flux, and we gave that sum's delta function a Gaussian's standard deviation of 0.35 meV, which is four spacings of the lower half of the modes. The modes have Bose–Einstein statistics, and the structure is frozen at every temperature. Anharmonicity, the long free paths of sound waves, any electrons' heat and a film's interfaces are left out.", "known_error": "It usually reads low, and it failed its check on changes. For about 35 chalcogenide glasses and films at room temperature, it gave a median of about 0.75 of the measured value, and 0.6 to 1.15 for eight in ten. Most bulk selenides read about 0.7, as did Ge₂Sb₂Te₅, the best-measured film, while one laboratory's films and two Te-rich glasses mostly read high. It followed the changes among bulk Ge–Ga–Se glasses, but among like tellurides it did worse than assuming none. Other temperatures are unchecked, and many such glasses soften or crystallise below 600 K.", "cautions": ["Some of these results are doubtful; see the notes after them."], "at_300_k_w_per_m_k": 0.132, "along_x_y_and_z_at_300_k_w_per_m_k": [0.122, 0.13, 0.144], "by_temperature_w_per_m_k": {"100 K": 0.121, "150 K": 0.127, "200 K": 0.13, "250 K": 0.131, "300 K": 0.132, "400 K": 0.133, "500 K": 0.133, "600 K": 0.133}, "notes_on_the_results": {"cautions": ["In this cell, some interpolated modes away from Γ are imaginary, and are left out."]}}, "run_times": ["r²SCAN+rVV10 relaxation, perturbation theory and Allen–Feldman sums in our DFT code (103 atoms): 1,112 s on 16 vCPUs (AMD EPYC)."]}